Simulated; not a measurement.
{"formula": "Ni(NH2SO3)2·4H2O", "space_group": "P-1", "property": "effective masses", "method": {"name": "r²SCAN+U+rVV10 without spin–orbit coupling or phonons, as the bare bands' conductivity masses, averaged over each edge's carriers at 300 K", "program": "The DFT code and BoltzTraP2 26.3.1"}, "notes": ["A carrier's mass is the harmonic mean over directions.", "The distance to the next band is the least at one k-point, among the states within 0.1 eV of the edge.", "A density-of-states mass is that of one band with both spins which would hold as many carriers.", "The moments are held in their order, which a real crystal may have lost at 300 K. Another order, even of nearly the same energy, can halve or double a heavy mass.", "Values are capped at 50 mₑ. A heavier mass is only rough, and the interpolation's noise can make it far too light.", "These masses can depend strongly on the U, and with the same U two codes differed by a quarter in one of our tests. Real carriers in such a crystal may hop as small polarons, which are left out.", "Coordinates of k are in the reciprocal axes of the conventional cell.", "The remaining notes are on the crystal's structure and ground state.", "In our tests on oxides of divalent Mn or Ni, the gap in r²SCAN with a U was mostly too narrow, by up to 1.8 eV.", "r²SCAN+U+rVV10 can choose the wrong magnetic order, or give one to a crystal that really has none."], "caution": "Some of these results are doubtful; see the notes after them.", "structure": {"cell": {"a": 6.462, "b": 6.575, "c": 6.648, "alpha": 88.75, "beta": 66.87, "gamma": 67.61}, "sites": [["N", "2i", 0.3038, 0.702, 0.8062], ["H", "2i", 0.1634, 0.8279, 0.3002], ["H", "2i", 0.1956, 0.0512, 0.2907], ["H", "2i", 0.2775, 0.6725, 0.6686], ["H", "2i", 0.247, 0.1835, 0.6938], ["H", "2i", 0.2736, 0.5857, 0.9061], ["H", "2i", 0.2576, 0.2362, 0.9196], ["Ni", "1a", 0, 0, 0], ["S", "2i", 0.396, 0.3508, 0.2752], ["O", "2i", 0.1088, 0.9746, 0.2551], ["O", "2i", 0.1543, 0.2154, 0.8545], ["O", "2i", 0.2557, 0.5709, 0.4096], ["O", "2i", 0.369, 0.3419, 0.069], ["O", "2i", 0.3586, 0.1725, 0.399]], "relaxed_in": "r²SCAN+U+rVV10 (U = 2.4 eV on Ni)", "starting_structure": "a calculated one from the Open Quantum Materials Database"}, "values": {"electron_mass_mₑ": 29, "electron_masses_by_direction_mₑ": {"at 5° from [1−10]": 17, "at 18° from the normal to the ab plane": 27, "at 17° from [110]": "over 50"}, "electron_density_of_states_mass_mₑ": 10, "effective_density_of_conduction_states_at_300_K_per_cm3": 8.1e+20, "conduction_bottom_at": "zone-boundary point k = (0.5, 0, 0)", "distance_to_the_next_conduction_band_of_its_spin_eV": 0.09, "distance_to_the_conduction_bottom_of_the_other_spin_eV": 0.76, "hole_mass_mₑ": 13, "hole_masses_by_direction_mₑ": {"at 15° from [1−1−1]": 5.6, "at 14° from [11−1]": 20, "at 13° from [101]": "over 50"}, "hole_density_of_states_mass_mₑ": 9.4, "effective_density_of_valence_states_at_300_K_per_cm3": 7.2e+20, "valence_top_at": "Γ", "distance_to_the_next_valence_band_of_its_spin_eV": 0.39, "distance_to_the_valence_top_of_the_other_spin_eV": 0.62}, "ground_state": {"method": "r²SCAN+U+rVV10", "program": "dft", "energy_above_hull_meV_per_atom": 60, "magnetic_order": "ferromagnetic", "kind_of_order_is_decided_in_this_method": false}, "notes_on_the_results": {"notes": ["Electrons, whose edge lies at the zone-boundary point k = (0.5, 0, 0): 16.6 mₑ at 5° from [1−10], 27.3 at 18° from the normal to the ab plane and 120 at 17° from [110], with a harmonic mean of 28.5. Their density-of-states mass, that of one band with both spins which would hold as many carriers as all their valleys do, is 10.1 mₑ. At the edge's own wavevector, the next band of its spin lies 0.17 eV higher. Among the states within 0.1 eV of the edge, that vertical distance falls to about 0.09 eV. The other spin's edge lies about 0.76 eV higher.", "Holes, whose edge lies at Γ: 5.61 mₑ at 15° from [1−1−1], 20.3 at 14° from [11−1] and 94 at 13° from [101], with a harmonic mean of 12.6. Their density-of-states mass, that of one band with both spins which would hold as many carriers as all their valleys do, is 9.41 mₑ. At the edge's own wavevector, the next band of its spin lies 0.81 eV lower. Among the states within 0.1 eV of the edge, that vertical distance falls to about 0.39 eV. The other spin's edge lies about 0.62 eV lower.", "The remaining notes are on the crystal's structure and ground state.", "The magnetic order is undecided, since the lowest states are too close to rank with confidence.", "The gap depends on the order: in r²SCAN+U+rVV10 and on the same k-points, another state, with opposed spins and no net moment, has a gap that is 0.05 eV wider."], "on_the_method": {"known_error": "We have no test on magnets or on crystals of molecules or on bands as narrow as its electrons' and holes', whose masses depend strongly on the functional and the U, and whose real carriers often hop as small polarons."}}, "run_times": {"this_property": ["r²SCAN+U+rVV10 single point with band energies, 5 runs (27 atoms, 180 k-points, spin-polarised): from 24 s (bands at 1 k-point) to 59 s (bands at 306 k-points) on 16 vCPUs, summing to 3.3 min.", "BoltzTraP2, band interpolation and Boltzmann transport (27 atoms, 4 bands, 389 irreducible k-points): 4 s on 4 vCPUs (AMD EPYC).", "Together these used 53 vCPU-minutes."]}}